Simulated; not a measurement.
{"formula": "CaMg2Ni", "space_group": "Cmcm", "property": "plasma frequency and Fermi velocity", "method": {"name": "r²SCAN", "program": "The DFT code and BoltzTraP2 26.3.1", "known_error": "In our tests on 28 metals, its plasma frequencies missed the measured ones by 13% in the median and were mostly too high, most of all in the magnets Fe and FeSn, at 1.7 and 2.6 times the measured."}, "notes": ["BoltzTraP2 interpolated the bands from 1400 irreducible k-points. The sums over the Fermi surface are at 300 K, without spin–orbit coupling. The plasma frequency is Drude's, unscreened. All electrons are taken to have one mean free path λ, which isn't calculated. Correlations that make electrons heavier are left out."], "structure": {"cell": {"a": 4.148, "b": 10.489, "c": 8.027}, "sites": [["Ca", "4c", 0, 0.056, 0.25], ["Mg", "8f", 0, 0.3403, 0.0599], ["Ni", "4c", 0, 0.7669, 0.25]], "relaxed_in": "r²SCAN", "starting_structure": "a calculated one from the Alexandria database"}, "values": {"plasma_frequency_eV": 4.86, "rms_fermi_velocity_1e5_m_per_s": 5.55, "resistivity_times_mean_free_path_1e-16_ohm_m2": 12.5, "lowest_plasma_frequency_eV": 4.18, "highest_plasma_frequency_eV": 5.7, "resistivity_times_mean_free_path_along_best_axis_1e-16_ohm_m2": 9.34, "resistivity_times_mean_free_path_along_worst_axis_1e-16_ohm_m2": 17.4}, "ground_state": {"method": "r²SCAN", "program": "dft", "energy_above_hull_meV_per_atom": 43, "magnetic_order": "none"}, "notes_on_the_results": {"notes": ["The plasma frequency is 5.70 eV along c, 4.58 along a and 4.18 along b, with a root mean square of 4.86. On their own k-mesh, these sums have 0.64 states per eV and atom at the Fermi level.", "The resistivity times λ is 9.34 × 10⁻¹⁶ Ω m² along c, 13.1 along a and 17.4 along b, with a harmonic mean of 12.5."]}, "run_times": {"this_property": ["r²SCAN single point with band energies (8 atoms, 240 k-points, bands at 90 k-points): 19 s on 4 vCPUs (AMD EPYC).", "r²SCAN single point with band energies, 6 runs (8 atoms, 240 k-points): from 8 s (bands at 220 k-points) to 19 s (bands at 1,400 k-points) on 16 vCPUs (AMD EPYC), summing to 80 s.", "BoltzTraP2, band interpolation and Boltzmann transport, 4 runs (8 atoms, 6 bands): from 7 s (90 irreducible k-points) to 13 s (1,400 irreducible k-points) on 4 vCPUs (AMD EPYC), summing to 36 s.", "Together these used 25 vCPU-minutes."]}}